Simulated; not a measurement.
{"formula": "ZrNi8Zn3", "space_group": "P3m1", "property": "plasma frequency and Fermi velocity", "method": {"name": "r²SCAN", "program": "The DFT code and BoltzTraP2 26.3.1", "known_error": "In our tests on 28 metals, its plasma frequencies missed the measured ones by 13% in the median and were mostly too high, most of all in the magnets Fe and FeSn, at 1.7 and 2.6 times the measured."}, "notes": ["BoltzTraP2 interpolated the bands from 423 irreducible k-points. The sums over the Fermi surface are at 300 K, without spin–orbit coupling. The plasma frequency is Drude's, unscreened. All electrons are taken to have one mean free path λ, which isn't calculated. Correlations that make electrons heavier are left out.", "These are the figures of the magnetic order that is given, and can change much with that order."], "caution": "The crystal's structure or ground state is in some doubt; see the notes after the results.", "values": {"plasma_frequency_eV": 3.04, "rms_fermi_velocity_1e5_m_per_s": 2.26, "resistivity_times_mean_free_path_1e-16_ohm_m2": 14.2, "lowest_plasma_frequency_eV": 2.63, "highest_plasma_frequency_eV": 3.23, "resistivity_times_mean_free_path_along_best_axis_1e-16_ohm_m2": 13.3, "resistivity_times_mean_free_path_along_worst_axis_1e-16_ohm_m2": 16.2, "spin_polarisation_of_current_percent": 23}, "structure": {"cell": {"a": 4.705, "c": 7.664}, "sites": [["Zr", "1a", 0, 0, 0], ["Ni", "1b", "1/3", "2/3", 0.0745], ["Ni", "1b", "1/3", "2/3", 0.5748], ["Ni", "3d", 0.1647, 0.8353, 0.3256], ["Ni", "3d", 0.5027, 0.4973, 0.8205], ["Zn", "1a", 0, 0, 0.6205], ["Zn", "1c", "2/3", "1/3", 0.1563], ["Zn", "1c", "2/3", "1/3", 0.5165]], "relaxed_in": "r²SCAN", "starting_structure": "a calculated one from the Alexandria database"}, "ground_state": {"method": "r²SCAN", "program": "dft", "energy_above_hull_meV_per_atom": 103, "magnetic_order": "ferromagnetic", "kind_of_order_is_decided_in_this_method": false}, "notes_on_the_results": {"notes": ["The plasma frequency is 3.23 eV in the ab plane and 2.63 along c, with a root mean square of 3.04.", "The resistivity times λ is 13.3 × 10⁻¹⁶ Ω m² in the ab plane and 16.2 along c, with a harmonic mean of 14.2.", "The mean plasma frequency is 2.39 eV for the majority spin and 1.88 eV for the minority spin, which add in squares. In these sums the two spins have 0.24 and 0.61 states per eV and atom, with root-mean-square velocities of 3.33 and 1.65 × 10⁵ m/s. With one relaxation time, the current's spin polarisation is 23%, in favour of the majority spin.", "The remaining notes are on the crystal's structure and ground state.", "The magnetic order is undecided, since the lowest states are too close to rank with confidence. DFT often gives a metal weak moments that the real one lacks, so this one's may not be real."]}, "run_times": {"this_property": ["r²SCAN single point with band energies, 5 runs (12 atoms, 756 k-points, spin-polarised): from 43 s (bands at 423 k-points) to 2.0 min (bands at 320 k-points) on 16 vCPUs, summing to 6.0 min.", "BoltzTraP2, band interpolation and Boltzmann transport, 3 runs (12 atoms, 21 bands): from 6 s (72 irreducible k-points) to 9 s (423 irreducible k-points) on 4 vCPUs (Intel Xeon), summing to 22 s.", "Together these used 98 vCPU-minutes."]}}